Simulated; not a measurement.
{"subject": "Diffusion of one Zn adatom at a B step (with a triangular microfacet) of fcc Co(111)", "series": ["Adatoms at a B step (with a triangular microfacet) of fcc Co(111), in which the adatom changes", "Zn adatoms at a B step (with a triangular microfacet) of metals' close-packed faces, in which the substrate's metal changes"], "substrate": "The cell has Co₉₆ and one adatom, in 10.06 × 11.80 Å at 90°, and is 24.5 Å high. It was cut from the fcc crystal (a = 3.557 Å in RPBE), with close-packed rows along x, and its lowest 48 atoms are held. The slab is the vicinal (3 3 2) face, whose straight steps have no kinks and lie only five or six rows apart. In RPBE the slab's moments of over 0.3 μB are all parallel. The clean slab was relaxed in each semilocal method, also from one random shake, which found nothing lower by over 0.02 eV. No other reconstruction was tried, whatever the real face does.", "method": {"RPBE": "Plane-wave PAW in the DFT code, with a cutoff of 420 eV (the middle of a smooth one), 3 × 3 k-points centred on Γ, Gaussian smearing of 0.15 eV extrapolated to zero, and a dipole correction. Spin is collinear, with a free moment. Each site and saddle is converged to 0.03 eV/Å on DFT's own forces, and each saddle's DFT curvature along its path is negative or nearly zero, unless a doubt says otherwise. Forces had an SCF tolerance of 1e-6 eV an atom, which is looser than the default. Each energy had the default, and the program's search for lower electronic states. In a magnetic slab that search keeps the order of the slab's moments.", "r²SCAN+rVV10": "Converged in the same way at its own lattice constant (-1.5%), with a cutoff of 510 eV. Its points began at RPBE's, and it had no search of its own for other sites or paths.", "search": "The learned potential PET-OMat-S v1.0.0, corrected to this case's 38 RPBE points, proposed the structures. From 17 unlike places it found 6 sites and traced 5 paths between sites, and 3 exchanges with one surface atom, of which DFT followed the lowest if it came within about 0.6 eV of the hops. Every energy here is DFT's, but which sites a saddle joins, and the stability of each point in other directions, rest on that corrected potential.", "left_out": "The energies have no zero-point or thermal part, and no spin–orbit coupling. The cell is neutral, and the surface has no defects but those named."}, "known_errors": ["Against 5 measured barriers along steps, r²SCAN+rVV10's median error is 35% (0.27 eV), and against 10 measured Ehrlich–Schwoebel barriers it is 0.15 eV (120% of their mean size), with 0.68 eV the worst. PBEsol's are 39% and 136%, and RPBE's 30% and 98%. Always guessing the median measured value would err by 18% and 0.05 eV (44%), so both miss our marks. It was noticed afterwards that one measured descent probably counts from a trap at the step's brink. Counted so, r²SCAN+rVV10's median error falls to 0.10 eV (85%), which still misses. Real steps have kinks, at which descent can be easier. On flat faces, mostly of metals, r²SCAN+rVV10's barriers have a median error of 26% against 87 measurements, which misses our mark of 20%.", "Against 26 measured adsorption energies of metal atoms, nearly all on metals, r²SCAN+rVV10's median error is 26% (0.53 eV; always guessing the measured median gives 15%), and it binds too strongly in 21. That misses our mark of 10%.", "A harder search from other starts, begun on another potential, was made for 7 random cases of this sort (1 slower one had not ended, and may do worse). It changed none of 27 barriers by over 0.03 eV, and 1 more had a value in only one of the searches. Rearranged structures are only met by chance, and it met one over 0.1 eV below the usual search's lowest in none of those cases.", "In 4 random cases at steps, one more layer with a finer k-mesh and more vacuum changed barriers by a mean of 0.02 eV (4% of their mean size) and at most 0.05 eV, and adsorption energies by a mean of 0.01 eV (1% or less of their mean size) and at most 0.01 eV. It changed one case's Ehrlich–Schwoebel barriers by more, from +0.09 to -0.06 eV by a hop, and from -0.07 to -0.16 by exchange. Wider terraces weren't tried. "], "meanings": "An adsorption energy is from the clean slab and the free atom, and is negative where the atom binds. The terrace's hop runs along the step, between the first and second rows behind the edge's own. A barrier for descending counts from the lowest site at the brink, or from the terrace's if the brink has none. An Ehrlich–Schwoebel barrier is the descent's saddle less that of the terrace's hop. In an exchange the adatom takes the place of an atom of the edge, and pushes it out to the step's foot. Exchange on the terrace and along the foot isn't covered, though on some (100) faces it is the terrace's easier move.", "energies_eV": {"barrier for hopping on the terrace": {"RPBE": 0.052, "r²SCAN+rVV10": 0.061}, "barrier for hopping along the step's foot": {"RPBE": 0.243, "r²SCAN+rVV10": 0.287}, "barrier for descending by a hop": {"RPBE": 0.28, "r²SCAN+rVV10": 0.401}, "Ehrlich–Schwoebel barrier, by a hop": {"RPBE": 0.24, "r²SCAN+rVV10": 0.41}, "barrier for descending by exchange": {"RPBE": 0.458, "r²SCAN+rVV10": 0.317}, "Ehrlich–Schwoebel barrier, by exchange": {"RPBE": 0.417, "r²SCAN+rVV10": 0.326}, "energy at the step's foot, from the terrace": {"RPBE": -0.273, "r²SCAN+rVV10": -0.464}, "adsorption energy at the step's foot": {"RPBE": -1.268, "r²SCAN+rVV10": -2.315}}, "rates_per_second": {"about": "At 25, 100, 250 and 400 °C, for crossing one copy of that saddle from the site that its barrier counts from, by transition-state theory with no tunnelling or recrossing. Every method takes RPBE's prefactors, which treat the adatom alone, on a held slab, as a quantum harmonic oscillator. The prefactors haven't been checked against measurements, and an error of 0.1 eV in a barrier changes a rate 49-fold at 25 °C and 5.6-fold at 400 °C.", "hopping on the terrace": {"prefactor": "1.3e12, 1.3e12, 1.3e12, 1.3e12 (from vibrations of 1.6, 1.8 and 4.5 THz at the site, and 2.2 and 4.5 THz across the saddle)", "RPBE": "1.7e11, 2.5e11, 4.0e11, 5.1e11", "r²SCAN+rVV10": "1.2e11, 1.9e11, 3.2e11, 4.4e11"}, "hopping along the step's foot": {"prefactor": "1.9e12, 1.9e12, 1.9e12, 1.9e12 (from vibrations of 2.2, 3.6 and 4.1 THz at the site, and 3.9 and 4.3 THz across the saddle)", "RPBE": "1.5e8, 1.0e9, 8.9e9, 3.0e10", "r²SCAN+rVV10": "2.7e7, 2.6e8, 3.3e9, 1.4e10"}, "descending by a hop": {"prefactor": "1.9e12, 1.9e12, 1.9e12, 1.9e12 (from vibrations of 1.4, 1.8 and 4.3 THz at the site, and 1.6 and 3.6 THz across the saddle)", "RPBE": "3.5e7, 3.1e8, 3.8e9, 1.5e10", "r²SCAN+rVV10": "3.2e5, 7.2e6, 2.6e8, 1.9e9"}, "descending by exchange": {"prefactor": "1.3e12, 1.3e12, 1.3e12, 1.3e12 (assumed to be that for hopping on the terrace, so these rates may be tenfold off or more)", "RPBE": "2.3e4, 8.2e5, 4.9e7, 4.7e8", "r²SCAN+rVV10": "5.5e6, 6.6e7, 1.1e9, 5.3e9"}}, "sites_and_saddles_in_RPBE": {"terrace site": {"nearest_neighbours_A": "2 Co at 2.50, 1 Co at 2.53", "distance_beyond_the_edge's_row_A": -2.78, "height_over_the_edge's_row_A": 2.09, "most_displaced_atom_of_the_slab": "Co, by 0.03 Å", "adatom's_Bader_charge_e": 0.16, "adatom's_Hirshfeld_moment_muB_along_the_top_layer's": 0.04, "change_in_the_work_function_eV": -0.33, "atoms_around_the_adatom_A": "Zn 0.00 0.00 0.00; Co 1.28 1.02 -1.89; Co -1.28 1.02 -1.89; Co 0.00 -1.13 -2.27; Co 0.00 3.09 -1.58; Co 2.51 -1.12 -2.26; Co -2.51 -1.12 -2.26"}, "saddle on the terrace": {"energy_over_the_terrace_site_eV": 0.052, "nearest_neighbours_A": "1 Co at 2.43, 1 Co at 2.45, 1 Co at 2.90", "distance_beyond_the_edge's_row_A": -3.2, "height_over_the_edge's_row_A": 2.11, "most_displaced_atom_of_the_slab": "Co, by 0.05 Å", "adatom's_Bader_charge_e": 0.17, "adatom's_Hirshfeld_moment_muB_along_the_top_layer's": 0.05, "change_in_the_work_function_eV": -0.34, "adatom's_rough_share_of_the_motion_along_the_path": 0.99, "atoms_around_the_adatom_A": "Zn 0.00 0.00 0.00; Co -0.58 1.47 -1.85; Co 0.72 -0.72 -2.23; Co -1.79 -0.70 -2.17; Co 1.94 1.41 -1.79; Co -3.08 1.43 -1.83; Co -0.55 -2.84 -2.58; Co 0.71 3.53 -1.52; Co 3.22 -0.70 -2.21; Co -0.56 0.37 -4.05"}, "site at the brink": {"energy_over_the_terrace_site_eV": 0.012, "nearest_neighbours_A": "2 Co at 2.50, 1 Co at 2.56", "distance_beyond_the_edge's_row_A": -1.45, "height_over_the_edge's_row_A": 2.1, "most_displaced_atom_of_the_slab": "Co, by 0.02 Å", "adatom's_Bader_charge_e": 0.14, "adatom's_Hirshfeld_moment_muB_along_the_top_layer's": 0.03, "change_in_the_work_function_eV": -0.31, "atoms_around_the_adatom_A": "Zn 0.00 0.00 0.00; Co 1.28 -0.30 -2.13; Co -1.28 -0.30 -2.13; Co 0.00 1.80 -1.82; Co 0.00 -2.43 -2.50; Co -2.52 1.79 -1.81; Co 2.52 1.79 -1.81; Co 0.00 0.80 -3.97"}, "saddle of the descent by a hop": {"energy_over_the_terrace_site_eV": 0.292, "nearest_neighbours_A": "2 Co at 2.53", "distance_beyond_the_edge's_row_A": 1.5, "height_over_the_edge's_row_A": 1.64, "most_displaced_atom_of_the_slab": "Co, by 0.02 Å", "adatom's_Bader_charge_e": 0.12, "adatom's_Hirshfeld_moment_muB_along_the_top_layer's": 0.04, "change_in_the_work_function_eV": -0.21, "adatom's_rough_share_of_the_motion_along_the_path": 1.0, "atoms_around_the_adatom_A": "Zn 0.00 0.00 0.00; Co -1.25 -1.18 -1.85; Co 1.26 -1.18 -1.85; Co 0.01 -0.01 -3.61; Co 0.00 -3.28 -2.19; Co -1.25 2.12 -3.30; Co 1.26 2.12 -3.30"}, "saddle of the descent by exchange": {"energy_over_the_terrace_site_eV": 0.47, "nearest_neighbours_A": "1 Co at 2.46, 2 Co at 2.51", "distance_beyond_the_edge's_row_A": -0.73, "height_over_the_edge's_row_A": 1.74, "most_displaced_atom_of_the_slab": "Co, by 0.88 Å", "adatom's_Bader_charge_e": 0.08, "adatom's_Hirshfeld_moment_muB_along_the_top_layer's": -0.01, "change_in_the_work_function_eV": -0.21, "adatom's_rough_share_of_the_motion_along_the_path": 0.23, "atoms_around_the_adatom_A": "Zn 0.00 0.00 0.00; Co 0.00 1.91 -1.56; Co -1.25 -1.09 -1.88; Co 1.25 -1.09 -1.88; Co -2.43 1.00 -1.57; Co 2.43 1.00 -1.57; Co 0.00 0.06 -3.68; Co 0.00 -3.22 -2.28"}, "site at the step's foot": {"energy_over_the_terrace_site_eV": -0.273, "nearest_neighbours_A": "1 Co at 2.55, 2 Co at 2.56, 2 Co at 2.60", "distance_beyond_the_edge's_row_A": 2.3, "height_over_the_edge's_row_A": 0.12, "most_displaced_atom_of_the_slab": "Co, by 0.06 Å", "adatom's_Bader_charge_e": 0.13, "adatom's_Hirshfeld_moment_muB_along_the_top_layer's": -0.05, "change_in_the_work_function_eV": -0.06, "atoms_around_the_adatom_A": "Zn 0.00 0.00 0.00; Co 1.27 1.08 -1.93; Co 0.00 -1.10 -2.31; Co -1.28 1.08 -1.93; Co 1.26 -2.22 -0.48; Co -1.26 -2.22 -0.48; Co 2.51 -1.07 -2.25; Co -2.51 -1.07 -2.25; Co 0.00 3.19 -1.56"}, "saddle along the step's foot": {"energy_over_the_terrace_site_eV": -0.031, "nearest_neighbours_A": "1 Co at 2.39, 1 Co at 2.42, 2 Co at 2.81", "distance_beyond_the_edge's_row_A": 2.3, "height_over_the_edge's_row_A": 0.19, "most_displaced_atom_of_the_slab": "Co, by 0.13 Å", "adatom's_Bader_charge_e": 0.19, "adatom's_Hirshfeld_moment_muB_along_the_top_layer's": -0.06, "change_in_the_work_function_eV": -0.07, "adatom's_rough_share_of_the_motion_along_the_path": 0.97, "atoms_around_the_adatom_A": "Zn 0.00 0.00 0.00; Co 0.00 1.15 -2.10; Co 0.00 -2.36 -0.54; Co 1.24 -1.06 -2.28; Co -1.24 -1.06 -2.28; Co 2.50 1.07 -2.00; Co -2.50 1.07 -2.00; Co 2.49 -2.23 -0.55; Co -2.49 -2.23 -0.55; Co -1.26 3.21 -1.65; Co 1.26 3.21 -1.65"}}, "clean_surface": {"work_function_eV": {"RPBE": 4.58, "r²SCAN+rVV10": 4.95}, "largest_Hirshfeld_moment_of_an_atom_muB": {"RPBE": 1.91, "r²SCAN+rVV10": 1.96}}, "free_atom": {"moment_muB": {"RPBE": 0.0, "r²SCAN+rVV10": 0.0}}, "run_times": ["r²SCAN+rVV10 relaxation of a bulk metal in the DFT code (1 atoms): 13 s on 8 vCPUs (AMD EPYC).", "r²SCAN+rVV10 relaxation of a clean slab (96 atoms): 3,658 s on 16 vCPUs (Intel Xeon).", "RPBE relaxation of a bulk metal in the DFT code (1 atoms): 6 s on 8 vCPUs (AMD EPYC).", "RPBE relaxation of a clean slab, 2 runs (96 atoms): 119 to 541 s each on 16 vCPUs (Intel Xeon).", "search for sites and paths on the learned potential PET-OMat-S v1.0.0 (97 atoms): 153 s on 8 vCPUs (Intel Xeon).", "RPBE single points that steer the search in the DFT code, 9 runs (97 atoms): 11 to 20 s each on one H100.", "search for sites and paths on the learned potential PET-OMat-S v1.0.0, corrected to the DFT points so far, 4 runs (97 atoms): 181 to 241 s each on 8 vCPUs (Intel Xeon).", "RPBE points that settle a minimum, and its search for lower states, in the DFT code, 4 runs (97 atoms): 30 to 38 s each on one H100.", "RPBE points that settle a saddle, and its search for lower states, in the DFT code, 5 runs (97 atoms): 34 to 42 s each on one H100.", "RPBE single point of a clean slab, with the search for lower states, in the DFT code (96 atoms): 394 s on 16 vCPUs (AMD EPYC).", "RPBE states of a free atom in the DFT code (1 atoms): 7 s on 8 vCPUs (AMD EPYC).", "RPBE single points for the adatom's vibrations in the DFT code, 6 runs (97 atoms): 30 to 42 s each on one H100.", "r²SCAN+rVV10 single point of a clean slab, with the search for lower states, in the DFT code (96 atoms): 2,078 s on 16 vCPUs (Intel Xeon).", "r²SCAN+rVV10 states of a free atom in the DFT code (1 atoms): 29 s on 8 vCPUs (AMD EPYC).", "r²SCAN+rVV10 points that settle a minimum, and its search for lower states, in the DFT code, 3 runs (97 atoms): 112 to 139 s each on one H100.", "r²SCAN+rVV10 points that settle a saddle, and its search for lower states, in the DFT code, 5 runs (97 atoms): 124 to 187 s each on one H100."]}